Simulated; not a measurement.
{"formula": "Y2Ag2Te3Se", "space_group": "Cm", "property": "dielectric response", "method": {"name": "r²SCAN perturbation theory for the field, and r²SCAN+rVV10 finite displacements for the vibrations, at 0 K", "program": "dft", "known_error": "In our tests against measurements, in r²SCAN, electronic permittivities over 5, in transition metals' compounds, were typically 16% too high (12 crystals), and static ones under 20 in those compounds were 13% off (10, mostly measured at room temperature)."}, "notes": ["In our tests on crystals that have gaps under 1.5 eV and no Pb or Bi, the electronic permittivity was up to 40% off.", "The indices and the reflectance, at normal incidence, hold well below the gap and above the vibrations, and the polarisability is by Clausius and Mossotti's relation. A single permittivity is a mean over directions, and the single index and the reflectance follow from the mean electronic permittivity. The principal indices are listed lowest first, and the birefringence is their spread.", "Tensors have x along a and y in the plane of a and b, and a Born tensor is that of the atom at its site's listed position, with a row for each direction of the field. An element's sites are numbered in the structure's order.", "The listed frequencies are harmonic, at Γ and transverse, with each degenerate set given once. Stability away from Γ wasn't calculated.", "The static permittivity is for a cell that keeps its shape, so it leaves out any part from a piezoelectric strain.", "The values leave out spin–orbit coupling.", "The remaining notes are on the crystal's structure and ground state.", "r²SCAN+rVV10 puts Cu's and Ag's filled d levels too high, so such a compound's gap is typically 0.6 to 1.1 eV too narrow, and can close."], "caution": "Some of these results are doubtful; see the notes after them.", "values": {"static_permittivity": 17.7, "electronic_permittivity": 9.41, "ionic_permittivity": 8.24, "refractive_index": 3.07, "principal_refractive_indices": [2.987, 3.093, 3.122], "birefringence": 0.134, "reflectance_below_the_gap": 0.258, "electronic_polarisability_Å3_per_formula_unit": 39.4, "static_permittivity_tensor": [[17.9, 0, 0.8], [0, 18.3, 0], [0.8, 0, 16.7]], "electronic_permittivity_tensor": [[9.56, 0, 0.02], [0, 9.74, 0], [0.02, 0, 8.92]], "born_charges_e": [{"site": "Ag", "mean": 1.02, "tensor": [[1.08, 0.09, 0.05], [-0.08, 1.18, 0.04], [0.03, 0.04, 0.81]]}, {"site": "Y1", "mean": 4.26, "tensor": [[4.41, 0, -0.01], [0, 3.94, 0], [-0.08, 0, 4.43]]}, {"site": "Y2", "mean": 4.38, "tensor": [[4.01, 0, 0.07], [0, 4.6, 0], [0, 0, 4.52]]}, {"site": "Te1", "mean": -2.54, "tensor": [[-3.46, 0, 0.1], [0, -1.77, 0], [0, 0, -2.39]]}, {"site": "Te2", "mean": -2.56, "tensor": [[-1.59, 0.02, 0], [0.1, -3.49, -0.12], [0.01, -0.03, -2.61]]}, {"site": "Se", "mean": -3.02, "tensor": [[-3.93, 0, -0.25], [0, -2.15, 0], [0.01, 0, -2.96]]}], "infrared_active_frequencies_cm-1": [36, 43, 46, 57, 69, 73, 82, 82, 115, 116, 119, 121, 123, 134, 141, 150, 159, 160, 163, 169, 181], "permittivity_that_each_adds": [0.0, 0.03, 0.45, 0.07, 0.04, 0.04, 0.0, 0.38, 0.89, 0.16, 0.09, 0.13, 1.03, 0.01, 1.76, 0.09, 0.58, 0.17, 1.14, 0.4, 0.8], "other_optical_frequencies_cm-1": [], "highest_polar_longitudinal_frequency_cm-1": 214}, "structure": {"cell": {"a": 9.727, "b": 10.187, "c": 4.517, "beta": 90.65}, "sites": [["Ag", "4b", 0, 0.2469, 0], ["Y", "2a", 0.2513, 0, 0.184], ["Y", "2a", 0.7235, 0, 0.7722], ["Te", "2a", 0.9422, 0, 0.2703], ["Te", "4b", 0.2483, 0.2047, 0.6934], ["Se", "2a", 0.5408, 0, 0.2542]], "relaxed_in": "r²SCAN+rVV10", "starting_structure": "a calculated one from the Open Quantum Materials Database"}, "ground_state": {"method": "r²SCAN+rVV10", "program": "dft", "energy_above_hull_meV_per_atom": 26, "magnetic_order": "none"}, "notes_on_the_results": {"notes": ["The least direct gap is only 0.94 eV in r²SCAN+rVV10, whose gaps are usually too narrow, so the electronic permittivity and the figures that grow with it may be too large. In our tests r²SCAN's ε∞ was 7% above measurement in GaAs, but 29% in Cu₂O, whose band edge has d states.", "Of the 8.24 that the ions add to the mean permittivity, 1.76 comes from the vibration at 141 cm⁻¹ (kinetic energy 59% Y and 33% Te), 1.14 from that at 163 cm⁻¹ (55% Y and 43% Te) and 1.03 from that at 123 cm⁻¹ (50% Te and 41% Ag). The lowest vibration that adds 0.1 or more is at 46 cm⁻¹ (36% Ag, 30% Y and 29% Te), and adds 0.45. The polar vibrations' mean frequency, weighted by what each adds and taken over inverse squares, is 110 cm⁻¹.", "The lowest optical vibration's kinetic energy is 79% Ag and 16% Te, and the highest one's 73% Se and 22% Y."]}, "run_times": {"this_property": ["r²SCAN+rVV10 finite-difference Γ-point phonons with their ground state (8 atoms, 120 k-points): 3.1 min on 16 vCPUs (Intel Xeon).", "r²SCAN DFPT permittivity and Born charges with their ground state (8 atoms, 120 k-points, further k-points of its own for the field's response): 53 s on 16 vCPUs (AMD EPYC).", "Together these used 64 vCPU-minutes."]}}